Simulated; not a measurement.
{"formula": "NaCaMoF6", "space_group": "P-31c", "property": "Bader charges", "method": {"name": "r²SCAN+U (U = 2.7 eV on Mo), with Bader's analysis of the density", "program": "our DFT code", "known_error": "In our tests on over 100 crystals, our DFT code's and VASP's mean charges of an element differed by 0.01 e in the median, and by about 0.3 e at most, in perchlorates, where our DFT code's match a calculation with all the electrons."}, "notes": ["A Bader charge is not an oxidation state: in a salt it's usually smaller, and in an alloy it also counts how the atoms share the space.", "Our own script averages the atoms' charges, and gives any maximum of the density on a bond between two like atoms of a non-metal or metalloid to those atoms.", "The remaining notes are on the crystal's structure and ground state.", "The gap in r²SCAN+U may be too narrow, but a U on Mo or W can also open a gap in a crystal that is really a metal.", "r²SCAN+U can choose the wrong magnetic order, or give one to a crystal that really has none."], "caution": "The crystal's structure or ground state is in some doubt; see the notes after the results.", "values": {"mean_charges_e": {"Na": 0.92, "Ca": 1.69, "Mo": 2.15, "F": -0.79}, "mean_basin_volumes_Å3": {"Na": 8.7, "Ca": 12.1, "Mo": 13.3, "F": 16.0}}, "structure": {"cell": {"a": 5.796, "c": 8.968}, "sites": [["Na", "2b", 0, 0, 0], ["Ca", "2c", "1/3", "2/3", 0.25], ["Mo", "2d", "2/3", "1/3", 0.25], ["F", "12i", 0.0248, 0.361, 0.632]], "relaxed_in": "r²SCAN+U (U = 2.7 eV on Mo)", "starting_structure": "a calculated one from the Alexandria database"}, "ground_state": {"method": "r²SCAN+U", "program": "our DFT code", "energy_above_hull_meV_per_atom": 49, "magnetic_order": "antiferromagnetic", "kind_of_order_is_decided_in_this_method": false}, "notes_on_the_results": {"notes": ["The remaining notes are on the crystal's structure and ground state.", "The magnetic order is undecided, since the lowest states are too close to rank with confidence.", "The gap depends on the order: in r²SCAN+U and on the same k-points, another state, with a net moment of 3.0 μB per formula unit, has a gap that is 0.07 eV narrower."]}, "run_times": {"this_property": ["Our DFT code, r²SCAN+U single point with Bader charges (18 atoms, 245 k-points, spin-polarised): 92 s on 16 vCPUs (Intel Xeon)."]}}